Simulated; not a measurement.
{"formula": "Ca2Zn15Ga2", "space_group": "R-3m", "property": "optical response and colour of a metal", "method": {"name": "r²SCAN", "program": "dft", "known_error": "In our tests on 21 metals, its reflectance near 633 nm missed the measured one by 4 percentage points in the median, but by 19 to 28 in copper, TiN and AuAl₂, and in an earlier test by 38 in VN."}, "notes": ["The spectrum is that of independent particles, without local fields or spin–orbit coupling. The free electrons' damping isn't calculated, but taken as 0.1 eV. The transitions between bands are smeared by 0.1 eV, and their lifetimes, which would smooth peaks and dips, are left out.", "A reflectance is a flat surface's at normal incidence, and the colour is that of its mirror reflection in daylight. They and ε are means over polarisations. The film is free-standing and has that mean ε, and the sunlight is AM1.5G. The sphere is far smaller than the wavelength, and a value for a range is a mean over photon energy.", "The lowest plasmon is taken as the first energy at which ε₁ rises through zero with an ε₂ under 2, or under 5 if that zero is sharp. The strongest peak of energy loss can lie far higher. Over 8 eV ε₁ often grazes zero, so the plasmon can be many eV wide, and another zero could have counted. Its energy hasn't been tested against measurement."], "values": {"unscreened_plasma_energy_of_free_electrons_eV": 4.58, "polarisation_of_plasmon_and_onset": "none, as they are those of the mean ε", "lowest_plasmon_eV": 12.04, "interband_onset_eV": null, "reflectance_percent": {"450 nm": 73, "550 nm": 71, "633 nm": 68, "650 nm": 68}, "permittivity_at_633_nm": {"ε1": -10, "ε2": 39}, "interband_ε2": {"0.5 eV": 125, "0.75 eV": 78, "1 eV": 60, "1.25 eV": 46, "1.5 eV": 38, "2 eV": 39, "3 eV": 15, "5 eV": 3.6}, "plasmonic_quality_−ε1/ε2_at_633_nm": 0.26, "colour_CIELAB": {"L*": 87, "a*": -1, "b*": -2, "C*": 2}, "sunlight_absorbed_by_an_opaque_piece_percent": 28, "daylight_through_a_10_nm_film_percent": 10, "width_of_hyperbolic_range_eV": 0.0, "absorption_of_a_small_sphere_in_water_um2_per_um3": {"400 to 700 nm": 8.0, "700 to 1350 nm": 3.2}, "mean_interband_ε2_from_800_to_2500_nm": 64}, "structure": {"cell": {"a": 9.006, "c": 12.978}, "sites": [["Ca", "6c", 0, 0, 0.3365], ["Zn", "9d", 0.5, 0, 0.5], ["Zn", "18f", 0.3039, 0, 0], ["Zn", "18h", 0.1626, 0.8374, 0.4902], ["Ga", "6c", 0, 0, 0.0983]], "relaxed_in": "r²SCAN", "starting_structure": "a calculated one from the Alexandria database"}, "ground_state": {"method": "r²SCAN", "program": "dft", "energy_above_hull_meV_per_atom": 38, "magnetic_order": "none"}, "notes_on_the_results": {"notes": ["With the transitions between bands, the lowest plasmon lies at 12.04 eV, where the mean ε₁ rises through zero and ε₂, with the free electrons' part, is 0.58.", "The mean ε₂ of the transitions between bands is already over 1 at 0.3 eV, the lowest energy that is looked at, so no onset is given. A clear window, in which it stays under 1 just above the plasmon, is looked for only where the plasmon lies under 5 eV.", "At 633 nm, depending on the polarisation, it reflects 71% across c and 64% along c, a contrast of 7 points.", "The absorption of a small sphere of it in water has no strong, clear peak between 0.5 and 5 eV, but rises to 82 μm² per μm³ by 5 eV. The sphere's plasmon needs ε₁ near −3.5 and a small ε₂.", "From 1.57 eV to 1.91 eV, ε₁ is negative for one polarisation and positive for another. But to count as hyperbolic it has to be larger in size than ε₂ in both, and no such range is 0.05 eV wide. Within that stretch it comes nearest at 1.68 eV, where ε is −12 + 43i across c and 2.3 + 33i along c."]}, "run_times": {"this_property": ["r²SCAN single point with independent-particle optics (19 atoms, 200 k-points, 215 bands, k·p interpolation between the k-points): 8.3 min on 4 vCPUs (Intel Xeon)."]}}